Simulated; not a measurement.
{"series": "A molecule breaks one of a surface atom's bonds (the proton's relay: none; the surface: α-cristobalite SiO₂(101) with 4.9 single silanols per nm²; the site: 1; the bond: to *O (a back bond); the atom's end groups: F₂; the atom's bonds to the solid: 2; the earlier steps: 1 × HF; the reacting element: Hf)", "what_changes": "the etchant", "about": "These values are gathered from the members' own records, and the series may have further members that aren't given here. A pair of members is compared in the methods that have both. The methods disagree on it if two put it in opposite orders, each by more than any stated margin, and it's otherwise too close to tell if one is within that margin. Signs are counted likewise. A percentage is null where the mean size is within the margin. Agreement between methods doesn't show that they're right.", "quantities": [{"quantity": "the barrier from the lowest earlier minimum on the surface to the saddle, in eV", "methods_and_checks": ["Plane-wave PAW DFT on slabs in VASP 6.6.1, with no zero-point terms. A learned potential proposed the structures, r²SCAN+rVV10 converged them, and any other method is a single point on those. Where 17 saddles from the same search were set against experiments, mostly for small molecules on silicon and metals, r²SCAN+rVV10's energy from the gas was off by 0.38 eV on average (70% of their mean size), and too low in 16. Against seven measured activation energies of eliminations from silanes, halodisilanes and germanes in the gas, r²SCAN+rVV10 with zero-point terms was off by 0.18 eV on average (8%), and missed our mark on the changes between like reactions (0.28 eV off, or about 100% of their mean size). On those molecules ωB97M-V (7%) and CCSD(T) (5%) met our marks. The highest step of one atom's removal didn't predict the measured activation energies of eight whole etches of Si and SiO₂, and missed our mark. Three of those, all by halogens or their atoms, had a stage for which no path to a stable product was found, and the other five were off by 0.8 eV on average (about 80%). These checks, and any counts of repeated searches, are from calculations in our DFT code, another code. The quickest 26 of 28 steps that were searched afresh in both codes had the same sort of outcome, though in one a search found only a part of the path. Their r²SCAN+rVV10 barriers and other energies differed by a mean 0.018 eV (under 2%), and by at most 0.05 eV but for two reaction energies (0.13 and 0.28 eV), whose searches probably found different products. The other 2 weren't compared. RPBE has no dispersion term, so can put a state that dispersion binds, as it does a large adsorbed molecule, far too high. The methods' agreement is therefore also counted without it."], "members": [{"member": "HCl", "note": "The bond may stay as a dative one, so this is an addition across it.", "r²SCAN+rVV10": 0.18, "HSE06-D3(BJ)": 0.2, "rev-vdW-DF2": 0.19, "RPBE": 0.22}, {"member": "HF", "note": "Only a part of the step has a saddle. Its path passes a lower adduct in which the bond stays as a dative one (intermediate 1, 0.11 eV below the product in r²SCAN+rVV10), and like steps that are written as additions stop at that adduct."}, {"member": "H₂O", "r²SCAN+rVV10": 0.95, "HSE06-D3(BJ)": 0.98, "rev-vdW-DF2": 0.92, "RPBE": 0.92}], "agreement": {"margin": 0.03, "all methods but RPBE": {"on_each_member's_sign": {"agree": 2, "disagree": 0}, "on_each_pair's_order": {"agree": 1, "disagree": 0}}, "all methods": {"on_each_member's_sign": {"agree": 2, "disagree": 0}, "on_each_pair's_order": {"agree": 1, "disagree": 0}}, "HSE06-D3(BJ) against r²SCAN+rVV10": {"on_each_member's_sign": {"agree": 2, "disagree": 0}, "on_each_pair's_order": {"agree": 1, "disagree": 0}, "mean_difference": 0.025, "mean_absolute_difference_as_percent_of_the_mean_size": 4.4, "mean_absolute_difference_in_changes_between_members_as_percent_of_their_mean_size": 1.3}, "rev-vdW-DF2 against r²SCAN+rVV10": {"on_each_member's_sign": {"agree": 2, "disagree": 0}, "on_each_pair's_order": {"agree": 1, "disagree": 0}, "mean_difference": -0.01, "mean_absolute_difference_as_percent_of_the_mean_size": 3.5, "mean_absolute_difference_in_changes_between_members_as_percent_of_their_mean_size": 5.2}, "RPBE against r²SCAN+rVV10": {"on_each_member's_sign": {"agree": 2, "disagree": 0}, "on_each_pair's_order": {"agree": 1, "disagree": 0}, "mean_difference": 0.005, "mean_absolute_difference_as_percent_of_the_mean_size": 6.2, "mean_absolute_difference_in_changes_between_members_as_percent_of_their_mean_size": 9.1}}}, {"quantity": "the largest rise on the whole way from the reactants to the products, any desorption included, in eV", "methods_and_checks": ["Plane-wave PAW DFT on slabs in VASP 6.6.1, with no zero-point terms. A learned potential proposed the structures, r²SCAN+rVV10 converged them, and any other method is a single point on those. Where 17 saddles from the same search were set against experiments, mostly for small molecules on silicon and metals, r²SCAN+rVV10's energy from the gas was off by 0.38 eV on average (70% of their mean size), and too low in 16. Against seven measured activation energies of eliminations from silanes, halodisilanes and germanes in the gas, r²SCAN+rVV10 with zero-point terms was off by 0.18 eV on average (8%), and missed our mark on the changes between like reactions (0.28 eV off, or about 100% of their mean size). On those molecules ωB97M-V (7%) and CCSD(T) (5%) met our marks. The highest step of one atom's removal didn't predict the measured activation energies of eight whole etches of Si and SiO₂, and missed our mark. Three of those, all by halogens or their atoms, had a stage for which no path to a stable product was found, and the other five were off by 0.8 eV on average (about 80%). These checks, and any counts of repeated searches, are from calculations in our DFT code, another code. The quickest 26 of 28 steps that were searched afresh in both codes had the same sort of outcome, though in one a search found only a part of the path. Their r²SCAN+rVV10 barriers and other energies differed by a mean 0.018 eV (under 2%), and by at most 0.05 eV but for two reaction energies (0.13 and 0.28 eV), whose searches probably found different products. The other 2 weren't compared. RPBE has no dispersion term, so can put a state that dispersion binds, as it does a large adsorbed molecule, far too high. The methods' agreement is therefore also counted without it."], "members": [{"member": "HCl", "note": "The bond may stay as a dative one, so this is an addition across it.", "r²SCAN+rVV10": 0.18, "HSE06-D3(BJ)": 0.2, "rev-vdW-DF2": 0.19, "RPBE": 0.26}, {"member": "HF", "note": "Only a part of the step has a saddle. Its path passes a lower adduct in which the bond stays as a dative one (intermediate 1, 0.11 eV below the product in r²SCAN+rVV10), and like steps that are written as additions stop at that adduct."}, {"member": "H₂O", "r²SCAN+rVV10": 0.95, "HSE06-D3(BJ)": 0.98, "rev-vdW-DF2": 0.92, "RPBE": 0.92}], "agreement": {"margin": 0.03, "all methods but RPBE": {"on_each_member's_sign": {"agree": 2, "disagree": 0}, "on_each_pair's_order": {"agree": 1, "disagree": 0}}, "all methods": {"on_each_member's_sign": {"agree": 2, "disagree": 0}, "on_each_pair's_order": {"agree": 1, "disagree": 0}}, "HSE06-D3(BJ) against r²SCAN+rVV10": {"on_each_member's_sign": {"agree": 2, "disagree": 0}, "on_each_pair's_order": {"agree": 1, "disagree": 0}, "mean_difference": 0.025, "mean_absolute_difference_as_percent_of_the_mean_size": 4.4, "mean_absolute_difference_in_changes_between_members_as_percent_of_their_mean_size": 1.3}, "rev-vdW-DF2 against r²SCAN+rVV10": {"on_each_member's_sign": {"agree": 2, "disagree": 0}, "on_each_pair's_order": {"agree": 1, "disagree": 0}, "mean_difference": -0.01, "mean_absolute_difference_as_percent_of_the_mean_size": 3.5, "mean_absolute_difference_in_changes_between_members_as_percent_of_their_mean_size": 5.2}, "RPBE against r²SCAN+rVV10": {"on_each_member's_sign": {"agree": 2, "disagree": 0}, "on_each_pair's_order": {"agree": 1, "disagree": 0}, "mean_difference": 0.025, "mean_absolute_difference_as_percent_of_the_mean_size": 9.7, "mean_absolute_difference_in_changes_between_members_as_percent_of_their_mean_size": 14.3}}}, {"quantity": "the saddle's energy from the gas, in eV", "methods_and_checks": ["Plane-wave PAW DFT on slabs in VASP 6.6.1, with no zero-point terms. A learned potential proposed the structures, r²SCAN+rVV10 converged them, and any other method is a single point on those. Where 17 saddles from the same search were set against experiments, mostly for small molecules on silicon and metals, r²SCAN+rVV10's energy from the gas was off by 0.38 eV on average (70% of their mean size), and too low in 16. Against seven measured activation energies of eliminations from silanes, halodisilanes and germanes in the gas, r²SCAN+rVV10 with zero-point terms was off by 0.18 eV on average (8%), and missed our mark on the changes between like reactions (0.28 eV off, or about 100% of their mean size). On those molecules ωB97M-V (7%) and CCSD(T) (5%) met our marks. The highest step of one atom's removal didn't predict the measured activation energies of eight whole etches of Si and SiO₂, and missed our mark. Three of those, all by halogens or their atoms, had a stage for which no path to a stable product was found, and the other five were off by 0.8 eV on average (about 80%). These checks, and any counts of repeated searches, are from calculations in our DFT code, another code. The quickest 26 of 28 steps that were searched afresh in both codes had the same sort of outcome, though in one a search found only a part of the path. Their r²SCAN+rVV10 barriers and other energies differed by a mean 0.018 eV (under 2%), and by at most 0.05 eV but for two reaction energies (0.13 and 0.28 eV), whose searches probably found different products. The other 2 weren't compared. RPBE has no dispersion term, so can put a state that dispersion binds, as it does a large adsorbed molecule, far too high. The methods' agreement is therefore also counted without it."], "members": [{"member": "HCl", "note": "The bond may stay as a dative one, so this is an addition across it.", "r²SCAN+rVV10": -0.27, "HSE06-D3(BJ)": -0.17, "rev-vdW-DF2": -0.19, "RPBE": 0.26}, {"member": "HF", "note": "Only a part of the step has a saddle. Its path passes a lower adduct in which the bond stays as a dative one (intermediate 1, 0.11 eV below the product in r²SCAN+rVV10), and like steps that are written as additions stop at that adduct."}, {"member": "H₂O", "r²SCAN+rVV10": -0.11, "HSE06-D3(BJ)": 0.08, "rev-vdW-DF2": 0.02, "RPBE": 0.47}], "agreement": {"margin": 0.03, "all methods but RPBE": {"on_each_member's_sign": {"agree": 1, "disagree": 1}, "on_each_pair's_order": {"agree": 1, "disagree": 0}}, "all methods": {"on_each_member's_sign": {"agree": 0, "disagree": 2}, "on_each_pair's_order": {"agree": 1, "disagree": 0}}, "HSE06-D3(BJ) against r²SCAN+rVV10": {"on_each_member's_sign": {"agree": 1, "disagree": 1}, "on_each_pair's_order": {"agree": 1, "disagree": 0}, "mean_difference": 0.145, "mean_absolute_difference_as_percent_of_the_mean_size": 76.3, "mean_absolute_difference_in_changes_between_members_as_percent_of_their_mean_size": 56.2}, "rev-vdW-DF2 against r²SCAN+rVV10": {"on_each_member's_sign": {"agree": 1, "disagree": 0, "too_close_to_tell": 1}, "on_each_pair's_order": {"agree": 1, "disagree": 0}, "mean_difference": 0.105, "mean_absolute_difference_as_percent_of_the_mean_size": 55.3, "mean_absolute_difference_in_changes_between_members_as_percent_of_their_mean_size": 31.2}, "RPBE against r²SCAN+rVV10": {"on_each_member's_sign": {"agree": 0, "disagree": 2}, "on_each_pair's_order": {"agree": 1, "disagree": 0}, "mean_difference": 0.555, "mean_absolute_difference_as_percent_of_the_mean_size": 292.1, "mean_absolute_difference_in_changes_between_members_as_percent_of_their_mean_size": 31.2}}}, {"quantity": "the adsorption energy, in eV", "methods_and_checks": ["Plane-wave PAW DFT on slabs in VASP 6.6.1, with no zero-point terms. A learned potential proposed the structures, r²SCAN+rVV10 converged them, and any other method is a single point on those. Where 17 saddles from the same search were set against experiments, mostly for small molecules on silicon and metals, r²SCAN+rVV10's energy from the gas was off by 0.38 eV on average (70% of their mean size), and too low in 16. Against seven measured activation energies of eliminations from silanes, halodisilanes and germanes in the gas, r²SCAN+rVV10 with zero-point terms was off by 0.18 eV on average (8%), and missed our mark on the changes between like reactions (0.28 eV off, or about 100% of their mean size). On those molecules ωB97M-V (7%) and CCSD(T) (5%) met our marks. The highest step of one atom's removal didn't predict the measured activation energies of eight whole etches of Si and SiO₂, and missed our mark. Three of those, all by halogens or their atoms, had a stage for which no path to a stable product was found, and the other five were off by 0.8 eV on average (about 80%). These checks, and any counts of repeated searches, are from calculations in our DFT code, another code. The quickest 26 of 28 steps that were searched afresh in both codes had the same sort of outcome, though in one a search found only a part of the path. Their r²SCAN+rVV10 barriers and other energies differed by a mean 0.018 eV (under 2%), and by at most 0.05 eV but for two reaction energies (0.13 and 0.28 eV), whose searches probably found different products. The other 2 weren't compared. RPBE has no dispersion term, so can put a state that dispersion binds, as it does a large adsorbed molecule, far too high. The methods' agreement is therefore also counted without it."], "members": [{"member": "HCl", "note": "The bond may stay as a dative one, so this is an addition across it.", "r²SCAN+rVV10": -0.46, "HSE06-D3(BJ)": -0.38, "rev-vdW-DF2": -0.38, "RPBE": 0.05}, {"member": "HF", "note": "Its own record lists a doubt. Its path passes a lower adduct in which the bond stays as a dative one (intermediate 1, 0.11 eV below the product in r²SCAN+rVV10), and like steps that are written as additions stop at that adduct.", "r²SCAN+rVV10": -0.78, "HSE06-D3(BJ)": -0.58, "rev-vdW-DF2": -0.64, "RPBE": -0.16}, {"member": "H₂O", "r²SCAN+rVV10": -1.05, "HSE06-D3(BJ)": -0.9, "rev-vdW-DF2": -0.89, "RPBE": -0.44}], "agreement": {"margin": 0.03, "all methods but RPBE": {"on_each_member's_sign": {"agree": 3, "disagree": 0}, "on_each_pair's_order": {"agree": 3, "disagree": 0}}, "all methods": {"on_each_member's_sign": {"agree": 2, "disagree": 1}, "on_each_pair's_order": {"agree": 3, "disagree": 0}}, "HSE06-D3(BJ) against r²SCAN+rVV10": {"on_each_member's_sign": {"agree": 3, "disagree": 0}, "on_each_pair's_order": {"agree": 3, "disagree": 0}, "mean_difference": 0.143, "mean_absolute_difference_as_percent_of_the_mean_size": 18.8, "mean_absolute_difference_in_changes_between_members_as_percent_of_their_mean_size": 20.3}, "rev-vdW-DF2 against r²SCAN+rVV10": {"on_each_member's_sign": {"agree": 3, "disagree": 0}, "on_each_pair's_order": {"agree": 3, "disagree": 0}, "mean_difference": 0.127, "mean_absolute_difference_as_percent_of_the_mean_size": 16.6, "mean_absolute_difference_in_changes_between_members_as_percent_of_their_mean_size": 13.6}, "RPBE against r²SCAN+rVV10": {"on_each_member's_sign": {"agree": 2, "disagree": 1}, "on_each_pair's_order": {"agree": 3, "disagree": 0}, "mean_difference": 0.58, "mean_absolute_difference_as_percent_of_the_mean_size": 76.0, "mean_absolute_difference_in_changes_between_members_as_percent_of_their_mean_size": 18.6}}}, {"quantity": "the reaction energy, in eV", "methods_and_checks": ["Plane-wave PAW DFT on slabs in VASP 6.6.1, with no zero-point terms. A learned potential proposed the structures, r²SCAN+rVV10 converged them, and any other method is a single point on those. Where 17 saddles from the same search were set against experiments, mostly for small molecules on silicon and metals, r²SCAN+rVV10's energy from the gas was off by 0.38 eV on average (70% of their mean size), and too low in 16. Against seven measured activation energies of eliminations from silanes, halodisilanes and germanes in the gas, r²SCAN+rVV10 with zero-point terms was off by 0.18 eV on average (8%), and missed our mark on the changes between like reactions (0.28 eV off, or about 100% of their mean size). On those molecules ωB97M-V (7%) and CCSD(T) (5%) met our marks. The highest step of one atom's removal didn't predict the measured activation energies of eight whole etches of Si and SiO₂, and missed our mark. Three of those, all by halogens or their atoms, had a stage for which no path to a stable product was found, and the other five were off by 0.8 eV on average (about 80%). These checks, and any counts of repeated searches, are from calculations in our DFT code, another code. The quickest 26 of 28 steps that were searched afresh in both codes had the same sort of outcome, though in one a search found only a part of the path. Their r²SCAN+rVV10 barriers and other energies differed by a mean 0.018 eV (under 2%), and by at most 0.05 eV but for two reaction energies (0.13 and 0.28 eV), whose searches probably found different products. The other 2 weren't compared. RPBE has no dispersion term, so can put a state that dispersion binds, as it does a large adsorbed molecule, far too high. The methods' agreement is therefore also counted without it."], "members": [{"member": "HCl", "note": "The bond may stay as a dative one, so this is an addition across it. It's to the lowest product found, which is at another bond or site than the path. The path's own is -0.61 eV in r²SCAN+rVV10.", "r²SCAN+rVV10": -0.74, "HSE06-D3(BJ)": -0.65, "rev-vdW-DF2": -0.59, "RPBE": -0.16}, {"member": "HF", "note": "Its own record lists a doubt. Its path passes a lower adduct in which the bond stays as a dative one (intermediate 1, 0.11 eV below the product in r²SCAN+rVV10), and like steps that are written as additions stop at that adduct. It's to the lowest product found. The path's own is -0.65 eV in r²SCAN+rVV10. The lowest product also has Hf81–O98 and Hf81–O105 formed, and O57–Hf81 parted, which its energy includes.", "r²SCAN+rVV10": -0.71, "HSE06-D3(BJ)": -0.54, "rev-vdW-DF2": -0.61, "RPBE": -0.47}, {"member": "H₂O", "note": "It's to the lowest product found. The path's own is -0.12 eV in r²SCAN+rVV10. The lowest product also has Hf81–O98 and Hf81–O105 formed, and O57–Hf81 parted, which its energy includes.", "r²SCAN+rVV10": -0.33, "HSE06-D3(BJ)": -0.16, "rev-vdW-DF2": -0.27, "RPBE": 0.02}], "agreement": {"margin": 0.03, "all methods but RPBE": {"on_each_member's_sign": {"agree": 3, "disagree": 0}, "on_each_pair's_order": {"agree": 2, "disagree": 0, "too_close_to_tell": 1}}, "all methods": {"on_each_member's_sign": {"agree": 2, "disagree": 0, "too_close_to_tell": 1}, "on_each_pair's_order": {"agree": 2, "disagree": 1}}, "HSE06-D3(BJ) against r²SCAN+rVV10": {"on_each_member's_sign": {"agree": 3, "disagree": 0}, "on_each_pair's_order": {"agree": 2, "disagree": 0, "too_close_to_tell": 1}, "mean_difference": 0.143, "mean_absolute_difference_as_percent_of_the_mean_size": 24.2, "mean_absolute_difference_in_changes_between_members_as_percent_of_their_mean_size": 19.5}, "rev-vdW-DF2 against r²SCAN+rVV10": {"on_each_member's_sign": {"agree": 3, "disagree": 0}, "on_each_pair's_order": {"agree": 2, "disagree": 0, "too_close_to_tell": 1}, "mean_difference": 0.103, "mean_absolute_difference_as_percent_of_the_mean_size": 17.4, "mean_absolute_difference_in_changes_between_members_as_percent_of_their_mean_size": 22.0}, "RPBE against r²SCAN+rVV10": {"on_each_member's_sign": {"agree": 2, "disagree": 0, "too_close_to_tell": 1}, "on_each_pair's_order": {"agree": 2, "disagree": 0, "too_close_to_tell": 1}, "mean_difference": 0.39, "mean_absolute_difference_as_percent_of_the_mean_size": 65.7, "mean_absolute_difference_in_changes_between_members_as_percent_of_their_mean_size": 82.9}}}]}